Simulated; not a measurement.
{"formula": "Zr5TaFe4", "space_group": "P4/mmm", "property": "Bader charges", "method": {"name": "r²SCAN, with Bader's analysis of the density", "program": "our DFT code", "known_error": "In our tests on over 100 crystals, our DFT code's and VASP's mean charges of an element differed by 0.01 e in the median, and by about 0.3 e at most, in perchlorates, where our DFT code's match a calculation with all the electrons."}, "notes": ["Sites are numbered by element in the order of the structure's list, and are given only where an element's atoms differ by 0.05 e or more.", "A Bader charge is not an oxidation state: in a salt it's usually smaller, and in an alloy it also counts how the atoms share the space.", "Our own script averages the atoms' charges, and gives any maximum of the density on a bond between two like atoms of a non-metal or metalloid to those atoms.", "Electrons between the atoms, as in an electride, count as an atom's unless the density has a maximum there.", "The values leave out spin–orbit coupling.", "The remaining notes are on the crystal's structure and ground state.", "r²SCAN puts the magnetic metals Cr, Fe and Co too low in energy beside many of their compounds, so one that has been made can seem unstable, most of all where that element is among its competing phases.", "r²SCAN can give a metal moments that are too large, or that the real one lacks, and can choose the wrong order."], "values": {"mean_charges_e": {"Zr": 1.16, "Ta": -0.84, "Fe": -1.23}, "charges_of_unlike_sites_e": {"Zr1": 1.22, "Zr2": 1.22, "Zr3": 1.06}, "mean_basin_volumes_Å3": {"Zr": 14.8, "Ta": 24.3, "Fe": 18.1}}, "structure": {"cell": {"a": 3.209, "c": 16.589}, "sites": [["Zr", "1a", 0, 0, 0], ["Zr", "2g", 0, 0, 0.1898], ["Zr", "2g", 0, 0, 0.3799], ["Ta", "1d", 0.5, 0.5, 0.5], ["Fe", "2h", 0.5, 0.5, 0.0952], ["Fe", "2h", 0.5, 0.5, 0.2859]], "relaxed_in": "r²SCAN", "starting_structure": "a guess, made by putting other elements into a known structure and scaling its cell"}, "ground_state": {"method": "r²SCAN", "program": "our DFT code", "energy_above_hull_meV_per_atom": 136, "magnetic_order": "antiferromagnetic"}, "run_times": {"this_property": ["Our DFT code, r²SCAN single point with Bader charges (20 atoms, 242 k-points, spin-polarised): 1.9 min on 16 vCPUs (AMD EPYC)."]}}